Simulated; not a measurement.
{"formula": "Ba3Y2O5Br2", "space_group": "I4/mmm", "property": "refractive index and optical absorption", "method": {"name": "r²SCAN by independent particles, moved to HSE06's gap, without excitons, local fields, phonons or spin–orbit coupling", "program": "dft", "known_error": "In our tests on 54 crystals with direct gaps over 1.2 eV, it missed the refractive index measured below the gap by 3% on average, while Abbe numbers were about a quarter too high, and absorption near the edge was often only half the measured."}, "notes": ["Coordinates of k are in the reciprocal axes of the conventional cell.", "The remaining notes are on the crystal's structure and ground state.", "The gap in r²SCAN is typically 20 to 30% too narrow, by our tests."], "values": {"refractive_index_at_long_wavelengths": 1.9, "electronic_permittivity": 3.61, "refractive_index_at_589_nm": 1.93, "refractive_index_at_589_nm_by_polarisation": {"across c": 1.93, "along c": 1.94}, "birefringence_at_long_wavelengths": 0.01, "birefringence_at_589_nm": 0.011, "abbe_number": 39, "onset_of_direct_absorption_at_1_per_μm_eV": 5.9, "onset_above_band_gap_eV": 0.7, "onset_of_direct_absorption_at_10_per_μm_eV": 6.32, "direct_absorption_at_589_nm_per_μm": 0, "efficiency_of_an_ideal_solar_cell_0.5_μm_thick_by_direct_absorption_percent": 0.0}, "structure": {"cell": {"a": 4.443, "c": 25.82}, "sites": [["Ba", "2a", 0, 0, 0], ["Ba", "4e", 0, 0, 0.1554], ["Y", "4e", 0, 0, 0.4177], ["O", "2b", 0, 0, 0.5], ["O", "8g", 0, 0.5, 0.0928], ["Br", "4e", 0, 0, 0.2953]], "relaxed_in": "r²SCAN", "starting_structure": "a calculated one from the Open Quantum Materials Database"}, "ground_state": {"method": "r²SCAN", "program": "dft", "energy_above_hull_meV_per_atom": 10, "magnetic_order": "none"}, "notes_on_the_results": {"notes": ["Every transition is moved up by 0.97 eV, which makes the least direct gap 5.23 eV, as in HSE06. The band gap in HSE06 is 5.21 eV, and without phonons nothing is absorbed between the two.", "The transition across r²SCAN's least direct gap, at the zone-boundary point k = (0, 0, 1), is forbidden or nearly so: its Kane energy 2|p|²/m is under 0.01 eV. The first transition at that point whose mean Kane energy is 1 eV or more lies 0.69 eV higher.", "Direct absorption that is under 1 per μm, but can still matter in a thick piece, begins at the least direct gap of 5.23 eV.", "Some polarisation reaches 1 per μm at 5.90 eV, and at 6.14 eV all of them do, a spread of 0.24 eV. By axis, it is first reached at 5.90 eV across c and 6.14 eV along c.", "Up to 12 eV, the mean ε₂, smoothed by 0.1 eV, has peaks of 5.5 at 7.2 eV and 6.7 at 8.6 eV.", "The onsets share the error of HSE06's gap. In our tests on crystals other than halides to which it gave 4 to 6 eV, HSE06 missed 14 measured band gaps by 0.4 eV on average, nearly always too narrow, and 28 edges of absorption by as much, either way."]}, "run_times": {"this_property": ["HSE06 single point with band energies (12 atoms, 25 k-points, bands at 4 k-points): 11 s on 16 vCPUs (Intel Xeon).", "r²SCAN single point with independent-particle optics (12 atoms, 100 k-points, 50-point k-mesh for the optics, 122 bands, k·p interpolation between the k-points): 62 s on 4 vCPUs (Intel Xeon).", "r²SCAN single point with independent-particle optics (12 atoms, 100 k-points, 1 k-point for the optics, 51 empty bands): 33 s on 4 vCPUs (Intel Xeon).", "Together these used 9.3 vCPU-minutes."]}}